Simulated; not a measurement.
{"formula": "Gd5Bi3", "space_group": "Pnma", "property": "Bader charges", "method": {"name": "r²SCAN+rVV10, with Bader's analysis of the density", "program": "our DFT code", "known_error": "In our tests on over 100 crystals, our DFT code's and VASP's mean charges of an element differed by 0.01 e in the median, and by about 0.3 e at most, in perchlorates, where our DFT code's match a calculation with all the electrons."}, "notes": ["Sites are numbered by element in the order of the structure's list, and are given only where an element's atoms differ by 0.05 e or more.", "A Bader charge is not an oxidation state: in a salt it's usually smaller, and in an alloy it also counts how the atoms share the space.", "Our own script averages the atoms' charges, and gives any maximum of the density on a bond between two like atoms of a non-metal or metalloid to those atoms.", "Electrons between the atoms, as in an electride, count as an atom's unless the density has a maximum there.", "The values leave out spin–orbit coupling."], "caution": "The crystal's structure or ground state is in some doubt; see the notes after the results.", "structure": {"cell": {"a": 8.213, "b": 9.538, "c": 12.251}, "sites": [["Gd", "4c", 0.029, 0.25, 0.0101], ["Gd", "4c", 0.1811, 0.25, 0.2702], ["Gd", "4c", 0.3609, 0.25, 0.7948], ["Gd", "8d", 0.1968, 0.0596, 0.5591], ["Bi", "4c", 0.4163, 0.25, 0.0471], ["Bi", "8d", 0.0728, 0.0055, 0.8268]], "relaxed_in": "r²SCAN+rVV10", "starting_structure": "a calculated one from the Open Quantum Materials Database"}, "values": {"mean_charges_e": {"Gd": 1.06, "Bi": -1.77}, "charges_of_unlike_sites_e": {"Gd1": 0.95, "Gd2": 1.24, "Gd3": 1.14, "Gd4": 0.99, "Bi1": -1.85, "Bi2": -1.73}, "mean_basin_volumes_Å3": {"Gd": 23.2, "Bi": 41.4}}, "ground_state": {"method": "r²SCAN+rVV10", "program": "our DFT code", "energy_above_hull_meV_per_atom": 7, "magnetic_order": "antiferromagnetic", "kind_of_order_is_decided_in_this_method": false}, "notes_on_the_results": {"notes": ["The remaining notes are on the crystal's structure and ground state.", "Another structure of this formula, one built by analogy with a form of Tb₅Bi₃, in space group P6_3/mcm, lies 7 meV per atom below the crystal.", "The magnetic order is undecided, since the lowest states are too close to rank with confidence.", "Against the structure on which the magnetic orders were first compared, the lowest one's relaxation shifts atoms by up to 0.12 Å.", "r²SCAN+rVV10 can choose the wrong magnetic order in a metal."]}, "run_times": {"this_property": ["Our DFT code, r²SCAN+rVV10 single point with Bader charges (32 atoms, 96 k-points, spin-polarised): 16 min on 16 vCPUs (Intel Xeon)."]}}